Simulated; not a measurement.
{"formula": "YVO4", "space_group": "I4_1/a", "property": "point defect", "of": {"defect": "interstitial O"}, "method": {"name": "r²SCAN supercell at one k-point, searched from several starting structures in PBEsol, corrected for its size, and set against HSE06's band edges", "program": "VASP 6.6.1, with our DFT code for the band edges and the permittivity, and pydefect 0.10.1 for the correction", "known_error": "This sort of defect wasn't checked systematically, but donors' levels deeper than 0.1 eV were 0.4 eV from measured ones on average, and anion vacancies' 0.6 eV; formation energies were 0.5 eV off for Schottky and Frenkel pairs, nearly all in halides, and a like calculation of neutral oxygen vacancies was 0.8 eV off."}, "notes": ["Charges from +2 to −2 were calculated, in a supercell of 60 atoms whose images lie 9.7 Å apart. There, at one mean-value k-point, away from Γ, VASP relaxed 16 defect structures with PBEsol, and then, with r²SCAN, the best at each charge that the defect held. A relaxation stops, often at its first step in the second functional, once it is predicted to gain under 4 meV more in the first or 8 meV in the second, and that gain is counted. One that runs out of steps may have up to 50 meV left. The size correction (after Kumagai and Oba) uses a static permittivity of 12.0 to 17.4 by axis.", "The remaining notes are on the crystal's structure and ground state.", "A real form can lie above another if it is made at high pressure or temperature. DFT can also misrank two forms, as r²SCAN puts rutile above anatase, and hcp Co above bcc.", "In our tests on thirteen oxides of pentavalent V, the gap in r²SCAN was from 13% narrower than the measured one to 30% wider, and more often wider."], "caution": "Some of these results are doubtful; see the notes after them.", "values": {"host_band_gap_eV": 4.4, "stable_charges": null, "transition_levels": [{"charges": "+2/+1", "above_valence_band_eV": 0.62, "below_conduction_band_eV": 3.78}, {"charges": "+1/0", "above_valence_band_eV": 1.12, "below_conduction_band_eV": 3.28}, {"charges": "0/-2", "above_valence_band_eV": 2.77, "below_conduction_band_eV": 1.63}], "formation_energy_with_fermi_level_at_valence_band_top_eV": {"+2": 1.21, "+1": 1.82, "0": 2.94, "-1": 5.91, "-2": 8.48}, "formation_energy_with_fermi_level_in_mid_gap_eV": 2.94, "growth_for_these_energies": {"favours_the_defect": "most", "chemical_potentials_from_elements_at_0_K_eV": {"O": -1.1}, "in_equilibrium_with": ["O₂ gas at 1000 K and 1 bar"]}, "opposite_growth": {"chemical_potentials_from_elements_at_0_K_eV": {"O": -3.12}, "in_equilibrium_with": ["solid YVO₃"], "adds_to_formation_energy_eV": 2.02}, "unpaired_electrons": {"+2": 0, "+1": 1, "0": 0, "-2": 0}, "capture_of_a_carrier": {"charge_before": -2, "captures": "hole", "zero_phonon_line_eV": 2.57, "relaxation_energy_eV": 1.29, "mean_phonon_energy_meV": 35, "huang_rhys_factor": 36.4, "classical_barrier_to_nonradiative_capture_eV": 0.32, "emission_peak_if_radiative_eV": 1.28, "emission_width_at_300_K_eV": 0.65}}, "structure": {"origin_choice": 2, "cell": {"a": 5.028, "c": 11.203}, "sites": [["Y", "4a", 0, 0.25, 0.125], ["V", "4b", 0, 0.25, 0.625], ["O", "16f", 0.1446, 0.0034, 0.2946]], "relaxed_in": "r²SCAN", "starting_structure": "a calculated one from the Materials Project"}, "ground_state": {"method": "r²SCAN", "program": "our DFT code", "energy_above_hull_meV_per_atom": 24, "magnetic_order": "none"}, "notes_on_the_results": {"notes": ["Aligned by the mean electrostatic potential, HSE06's valence-band top lies 0.71 eV below r²SCAN's, and its conduction-band bottom 0.56 eV above r²SCAN's, whose gap is 3.14 eV with the supercell's settings. Unless it is said below, a deep level stays put while those edges move, so its depth changes by that edge's shift.", "The level (0/−2) takes more than one electron at once (negative U), and there the charge −1 lies 0.20 eV higher.", "At a charge of −2, it has 2 V at 1.95 to 1.99 Å, 3 O at 2.30 to 2.36 Å and 2 Y at 2.33 to 2.56 Å. At a charge of 0, it has 1 O at 1.49 Å. At a charge of +1, with one unpaired electron and 71% of the atoms' spin on two O, it has 1 O at 1.34 Å. At a charge of +2, it has 2 O at 1.37 to 1.57 Å, and one V atom has moved 0.7 Å away from it.", "From its element at 0 K, whatever else that would form, it costs 1.10 eV less.", "At a charge of −2 the defect can capture a hole from the valence-band top, which frees 2.57 eV. The atoms then move, by 3.8 amu^½ Å in mass-weighted distance, and give 1.29 eV to phonons, so the emission peaks at 1.28 eV. Of that relaxation, 0.30 eV is the correction for the cell's size, mostly for the ions' polarisation beyond it. The motion and its forces are only those within the cell. By the forces that set off that motion, the phonons' mean energy is 35 meV, and so the Huang–Rhys factor is 36. That makes the band 0.50 eV wide at half its height in the cold, and 0.65 eV at 300 K. The two states' parabolas cross 0.32 eV up, which is the classical barrier to capture without light. Any error in HSE06's gap passes into these energies. This capture is at the level (−1/−2), 2.57 eV above the valence-band top and 1.83 eV below the conduction-band bottom. That isn't among the levels above, since the state at a charge of −1 misses being stable by 0.20 eV where it comes nearest. In that state, with one unpaired electron and 83% of the atoms' spin on two O, it has 2 V at 1.89 to 2.09 Å, 1 O at 1.97 Å and 1 Y at 2.30 Å, and one O atom has moved 0.7 Å away from it. Stiff modes rule the phonons' mean energy, so the Huang–Rhys factor is a lower bound. The hole is taken from its band's edge, though by this method it first traps itself in this crystal, by 0.31 eV, which would lower the zero-phonon line by as much. In our tests in GaN, this method's emission peaks were 0.15 to 0.9 eV too low.", "A separate search, for the crystal's doping limits, found this defect lower, with a formation energy at the valence-band top of 12.56 eV at a charge of −3. So which charges are stable isn't settled, nor is any level or energy that this undercuts.", "These numbers aren't settled, and are only for information. The charges that came out stable are +2, +1, 0 and −2.", "O₂ is taken as no richer than at 1000 K and 1 bar, and all else is at 0 K. With the Fermi level less than 0.16 eV below the conduction-band bottom its energy is below zero, so it would form until it had pushed the Fermi level back.", "The level (+2/+1) lies inside r²SCAN's own valence band, and would leave the gap if it moved with that edge to HSE06's. Each charge's spin was chosen in PBEsol, at a k-point that splits degenerate levels, so a higher one may be the true one. Only its likeliest places were calculated, so a lower one may have been missed. Only the nearest neighbours are listed, so longer bonds may be left out. In such a compound of V, HSE06's gap may be too wide as well as too narrow, and the levels' depths err with it. The edges' error also passes into the formation energies of charged states, and of those with a shallow or localised carrier.", "The remaining notes are on the crystal's structure and ground state.", "The crystal lies 24 meV per atom above another structure of this formula, a measured one (COD 9009764) in space group I4_1/amd."]}, "run_times": {"this_property": ["Our DFT code, r²SCAN single point (12 atoms, 75 k-points): 4 s on 4 vCPUs (Intel Xeon 6975P-C).", "Our DFT code, HSE06 single point with band energies (12 atoms, 32 k-points, bands at 2 k-points): 19 s on 16 vCPUs (Intel Xeon).", "Our DFT code, r²SCAN single point with band energies (12 atoms, 128 k-points, bands at 4 k-points): 6 s on 4 vCPUs (AMD EPYC).", "Our DFT code, r²SCAN DFPT Γ-point phonons, permittivity and Born charges with their ground state (12 atoms, 75 k-points, further k-points of its own for the field's response): 27 s on 4 vCPUs (Intel Xeon 6975P-C).", "pydefect, finite-size charge corrections, 26 runs: 2 to 4 s each on 4 vCPUs (AMD EPYC), summing to 65 s.", "Its runs, timed or not, include those on the perfect crystal, and any on an element, but not those behind its hull of competing phases."]}}